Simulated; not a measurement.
{"formula": "NiAsSe", "space_group": "P2_13", "property": "plasma frequency and Fermi velocity", "method": {"name": "r²SCAN", "program": "The DFT code and BoltzTraP2 26.3.1", "known_error": "In our tests on 28 metals, its plasma frequencies missed the measured ones by 13% in the median and were mostly too high, most of all in the magnets Fe and FeSn, at 1.7 and 2.6 times the measured."}, "notes": ["BoltzTraP2 interpolated the bands from 152 irreducible k-points. The sums over the Fermi surface are at 300 K, without spin–orbit coupling. The plasma frequency is Drude's, unscreened. All electrons are taken to have one mean free path λ, which isn't calculated. Correlations that make electrons heavier are left out."], "values": {"plasma_frequency_eV": 3.56, "rms_fermi_velocity_1e5_m_per_s": 3.96, "resistivity_times_mean_free_path_1e-16_ohm_m2": 16.3}, "structure": {"cell": {"a": 5.843}, "sites": [["Ni", "4a", 0.0041, 0.0041, 0.0041], ["As", "4a", 0.6218, 0.6218, 0.6218], ["Se", "4a", 0.3795, 0.3795, 0.3795]], "relaxed_in": "r²SCAN", "starting_structure": "a measured one from the Crystallography Open Database"}, "ground_state": {"method": "r²SCAN", "program": "dft", "energy_above_hull_meV_per_atom": 0, "magnetic_order": "none"}, "notes_on_the_results": {"notes": ["On their own k-mesh, these sums have 0.51 states per eV and atom at the Fermi level."]}, "run_times": {"this_property": ["r²SCAN single point with band energies, 2 runs (12 atoms, 250 k-points): 28 s (bands at 35 k-points) and 37 s (bands at 69 k-points) on 4 vCPUs (AMD EPYC).", "r²SCAN single point with band energies, 3 runs (12 atoms, 250 k-points): from 18 s (bands at 152 k-points) to 33 s (bands at 320 k-points) on 16 vCPUs (AMD EPYC), summing to 83 s.", "BoltzTraP2, band interpolation and Boltzmann transport, 3 runs (12 atoms, 4 bands): from 2 s (35 irreducible k-points) to 2 s (152 irreducible k-points) on 4 vCPUs (Intel Xeon), summing to 6 s.", "Together these used 27 vCPU-minutes."]}}